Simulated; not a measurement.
{"formula": "Ra2Cu2US5", "space_group": "C2/m", "property": "band gap", "method": {"name": "HSE06, without phonons or spin–orbit coupling", "program": "dft", "known_error": "We have no test on such magnets, and in our tests on four magnetic dioxides of actinides HSE06 missed the measured gap by 0.3 eV on average."}, "notes": ["Whether the gap is direct is judged in the zone of the magnetic cell, which is twice as large as the crystal's primitive cell and folds its bands.", "HSE06 with spin–orbit coupling isn't set up here for magnets.", "Spin–orbit coupling, which is left out, splits a partly filled f shell, and may change this gap markedly.", "The remaining notes are on the crystal's structure and ground state.", "Nearly all the compounds of Ra from which the hull is built are copies of like elements' compounds, so a missing competing phase is likelier than usual.", "A partly filled 5f shell has several states in r²SCAN, and a calculation can end in one that is up to 0.1 eV per atom above the lowest, with another gap and another ranking of the magnetic orders.", "The ground state's moments on uranium are the spins alone, without the orbital moments that spin–orbit coupling brings. The real moments on uranium, and their order, may be quite different, or they may vanish.", "r²SCAN puts the filled 5f levels of uranium too high and the empty ones too low, so the real gap may be much wider than r²SCAN's.", "r²SCAN can choose the wrong magnetic order, or give one to a crystal that really has none."], "values": {"band_gap_eV": 1.85, "gap_type": "indirect", "least_direct_gap_eV": 1.95, "band_gap_with_spin_orbit_eV": null}, "structure": {"cell": {"a": 13.974, "b": 4.131, "c": 9.428, "beta": 115.67}, "sites": [["Ra", "4i", 0.1783, 0, 0.6995], ["Cu", "4i", 0.4508, 0, 0.7043], ["U", "2a", 0, 0, 0], ["S", "2d", 0, 0.5, 0.5], ["S", "4i", 0.1376, 0, 0.3047], ["S", "4i", 0.3917, 0, 0.0639]], "relaxed_in": "r²SCAN", "starting_structure": "a guess, made by putting other elements into another crystal's structure, with its cell estimated from like compounds, by learned potentials and a fit to DFT's volumes"}, "ground_state": {"method": "r²SCAN", "program": "dft", "energy_above_hull_meV_per_atom": 0, "band_gap_eV": 0.63, "band_gap_with_spin_orbit_eV": 0.54, "magnetic_order": "antiferromagnetic", "kind_of_order_is_decided_in_this_method": false}, "run_times": {"this_property": ["HSE06 single point with band energies, 2 runs (20 atoms, 12 k-points, bands at 3 k-points, spin-polarised): 11 to 71 min each on 32 vCPUs (Intel Xeon).", "PBEsol+U single point, 2 runs (20 atoms, 12 k-points, spin-polarised): 74 to 91 s each on 4 vCPUs (Intel Xeon).", "PBEsol+U single point (20 atoms, 12 k-points, spin-polarised): 91 s on 16 vCPUs (Intel Xeon).", "PBEsol+U search for the lowest filling of the orbitals (20 atoms, 12 k-points, spin-polarised, light settings): 16 min on 4 vCPUs (Intel Xeon).", "Together these used 45 vCPU-hours."]}}